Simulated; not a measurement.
{"formula": "Hf3Pt3Zn2", "space_group": "P6_3/mcm", "property": "orbital make-up of the electronic states", "method": {"name": "r²SCAN, with Löwdin's projections of the states", "program": "our DFT code", "known_error": "In our tests on 61 crystals, our DFT code and VASP agreed within 0.05 eV on a centre and 1 point on a share nine times in ten, but another choice of orbitals often changes a share by 10 to 60% of itself, and typically moves a centre by 0.1 eV, or by 0.3 for an early metal's d and 0.7 for a metal's p."}, "notes": ["Our DFT code projects the states on free atoms' orbitals, made orthogonal by Löwdin's method, and our own script averages over energy, so counts and shares are approximate.", "A shell's centre is the mean energy of the middle 80% of its filled states, over all its element's atoms, and its marks are the means around their 10% and 90% points. Its count includes its share of the bonds, so a formally empty shell has one too.", "In our tests against measurement (in arXiv:1505.05245 and arXiv:2007.11150), r²SCAN put the d states of Zn and Cd 1.6 to 3.2 eV too high.", "Energies are from the Fermi level, and states are counted down to −12 eV, or −17 for Hf 5d and Zn 3d. A shell may have gaps between its marks, so its centre is a mean and needn't be a level. Weight in a distant band can pull a mark far out, and the centre too.", "Densities of states are of both spins, and are converged to about 5%, except beside narrow peaks and in dips. Those at the Fermi level are averaged over about 0.1 eV, so beside a steep edge they take in its tail.", "The rest of the states lies in shells that aren't named, such as most elements' outer s, or in no orbital, as between the atoms. Most metals' empty p shells aren't projected on, so their neighbours' counts and shares take in part of that weight.", "These states are calculated without spin–orbit coupling, which would split Hf 5d and Pt 5d."], "structure": {"cell": {"a": 7.876, "c": 5.208}, "sites": [["Hf", "6g", 0.2544, 0, 0.25], ["Pt", "6g", 0.6081, 0, 0.25], ["Zn", "4d", "1/3", "2/3", 0]], "relaxed_in": "r²SCAN", "starting_structure": "a calculated one from the Alexandria database"}, "values": {"filled_shells": {"Hf 5d": {"electrons_per_atom": 3.0, "centre_eV": -2.74, "lower_mark_eV": -5.7, "upper_mark_eV": -0.4}, "Pt 5d": {"electrons_per_atom": 8.9, "centre_eV": -4.08, "lower_mark_eV": -5.6, "upper_mark_eV": -2.6}, "Zn 3d": {"electrons_per_atom": 10.0, "centre_eV": -7.42, "lower_mark_eV": -7.8, "upper_mark_eV": -6.6}}, "states_at_the_fermi_level_per_eV_per_atom": 0.59, "mean_states_per_eV_per_atom_in_ranges_from_the_fermi_level": {"−1.5 to 0 eV": 0.52, "−0.3 to 0 eV": 0.54, "0 to 0.3 eV": 0.54, "0 to 1.5 eV": 0.47}, "shares_at_the_fermi_level_percent": {"Hf 5d": 57, "Pt 5d": 12, "the rest": 30}, "states_at_the_fermi_level_per_eV_per_atom_of_its_element": {"Hf 5d": 0.9, "Pt 5d": 0.2, "Zn 3d": 0.01}}, "ground_state": {"method": "r²SCAN", "program": "our DFT code", "energy_above_hull_meV_per_atom": 62, "magnetic_order": "none"}, "notes_on_the_results": {"notes": ["Within 1.5 eV of the Fermi level the density of states, per eV and atom and averaged over about 0.1 eV, is highest (1.11) at the upper end of that range. Within 1.5 eV of the Fermi level it is lowest (0.27) at +0.55 eV."]}, "run_times": {"this_property": ["Our DFT code, r²SCAN single point with density of states (16 atoms, 175 k-points, 1,300-point k-mesh for the density of states): 47 s on 16 vCPUs (Intel Xeon)."]}}